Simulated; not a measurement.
{"what": "Modifying a surface, as before an etch: added HCl, on hydroxylated MgO(111), with 13.1 bridging OH per nm²", "coverage": "6 HCl molecules in the cell, which is 6.6 per nm², or 1/2 for each (1×1) cell of the unreconstructed face", "series": "The coverage changes, through 1, 2, 4, 6 and 8 in the cell.", "method": "Plane-wave PAW DFT in our DFT code, with a smooth cutoff centred on 570 eV, a Γ-centred 2×2 mesh, a dipole correction, and Gaussian smearing of 0.02 eV, extrapolated to zero. Slabs and gases were relaxed in r²SCAN+rVV10. RPBE, rev-vdW-DF2 and HSE06 are single points on the r²SCAN+rVV10 structures and lattice, and of those only rev-vdW-DF2 has dispersion. The cell keeps the untreated lattice, so a modified layer can be strained. Energies have no zero-point, thermal or spin–orbit terms, and none is a barrier. Each slab's energy had a search for lower electronic states, spin-polarised ones included (a lighter one in HSE06). Each gas is the lowest of a few shapes, in each functional's own lowest spin, which needn't be the measured ground state.", "starting_surface": "Mg₃₆H₂₄O₄₈, over 91.5 Å². The slab was cut from the bulk crystal, with 3 layers of Mg, of which the lowest is held. Both its outer planes are of OH.", "search": "Basin hopping with short anneals, on the learned potentials PET-MAD-XS and PET-MAD-S (1.6), which have no spin, tried 14,275 structures, with the added atoms on the surface, in its bonds and beneath it. From the lowest, 400 more were tried on another learned potential. The lowest structures at a lower coverage (repeated at other sites), at a neighbouring coverage (after a further search) and with other added elements were also tried here, first on a learned potential. The surface's own atoms could move, but none was added or lost. A structure didn't count if a molecule had come off (but for a hydride that hydrogen bonds hold), if two like added atoms had bonded, if one lay among the held atoms, or if it stood over 6 Å above the starting top. DFT calculated 20 of them and relaxed 11, with PET-MAD-S choosing the optimiser's steps. The lowest in this cell needn't be the real surface's form, nor one that it can reach.", "known_errors": "This surface's values haven't been checked against measurements. On elemental metals, r²SCAN+rVV10 overbound 14 measured adatoms by a mean 12% of their bonds (0.41 eV), and RPBE erred by 5%. Against nine measured enthalpies of reactions among main-group gases, the bare electronic energies were off by a mean 2% (0.16 eV) in r²SCAN+rVV10, 8% in RPBE, 5% in rev-vdW-DF2 and 2% in HSE06. Against four of tungsten's fluorides, which also lack spin–orbit coupling, r²SCAN+rVV10 overbound by a mean 7% (0.9 eV). Removal energies haven't been checked against measurements, and aren't etch rates. They can jump by several eV between coverages, with how well the hole heals. Of about 1,600 whose remaining atoms another calculation also reached, a fifth were over 10% lower with the rest in its lowest known form. RPBE's removal energies can be far below the others'. In one test each on Si, TiN and HfO₂, relaxing the slabs in RPBE at its own volume raised them by 1, 5 and 19% (up to 0.65 eV), which closed under a fifth of that difference. A second search, twice as hard and from another seed, ended over 0.05 eV a cell above or below the first in 3 of 78 plain overlayers, and in 33 of 76 rebuilt layers. Those 33 differed by a median 3% of the mean reaction energy (0.04 eV), and four by over 10%. On the same structures and one k-point, VASP differed from our DFT code by a mean 0.7% in both 173 reaction energies (0.01 eV) and 100 removal energies (0.03 eV). Lower structures can still have been missed. A rebuilt layer's shift of levels depends on the structure that its search ended in, which all the methods share. In 76 such layers a second search moved it by a mean 22% (0.24 eV) in r²SCAN+rVV10, and by up to 2 eV, with a change of sign. It moved 78 plain overlayers' shifts by a mean 4%, and seven of those by 0.05 to 0.5 eV.", "lowest_structure_in_r²SCAN+rVV10": "Back bonds broken in the cell: 12 (6 of them to the starting surface's bridging OH, NHₓ or F). Added atoms that lie beneath a neighbour, other than H on N, O or a halogen: 1. Atoms other than H, N, O, S and halogens that lie over 1.2 Å from the starting places that they best match: 2 Mg (up to 4.0 Å; 2 lifted by over 1.5 Å, and at most 3.3). Still whole: 0 of the 6 HCl. New bonds to the starting surface's terminal groups aren't counted, though those can take part. Formed, and still on the surface: 4 H₂O (4 bonded to an atom of the surface).", "reaction_energies_eV (negative is downhill)": [{"reaction": "HCl(g) → HCl(surface, split or whole)", "mean_from_the_starting_surface": {"r²SCAN+rVV10": -0.86, "RPBE": -0.47, "rev-vdW-DF2": -0.8, "HSE06": -0.67}, "methods_on_its_sign": "they agree", "mean_from_4_to_6_in_the_cell": {"r²SCAN+rVV10": -0.87, "RPBE": -0.67, "rev-vdW-DF2": -0.84, "HSE06": -0.69}}], "taking_off_an_atom": {"about": "The energy to take one atom of the surface into the gas, alone or with ligands from within 5 Å. PET-MAD-S ranked up to 12 unlike atoms that have enough within that reach, mostly with only their own and the nearest others, and DFT relaxed what the easiest of those left behind. That had no further search, so each value is an upper bound on its reaction's energy in this cell. A lone atom was taken from a modified site. Bonds and moves are net changes, since a like atom can drop into the hole. Only these products were tried.", "from_this_surface": [{"leaves_as": "MgCl₂(g)", "its_unpaired_electrons_in_r²SCAN+rVV10": 0, "energy_eV": {"r²SCAN+rVV10": 3.07, "RPBE": 1.71, "rev-vdW-DF2": 2.74, "HSE06": 2.38}, "methods_on_the_sign": "they agree", "bonds_cut": {"Mg–O": 2, "Mg–Cl": 2}, "net_bonds_gained_by_the_rest": {"Mg–Cl": 1}, "its_ligands": "It had 2 of its 2 ligands already.", "atoms_tried": 2, "largest_move_of_the_rest_Å": 0.93}, {"leaves_as": "H₂O(g)", "its_unpaired_electrons_in_r²SCAN+rVV10": 0, "energy_eV": {"r²SCAN+rVV10": 1.48, "RPBE": 1.1, "rev-vdW-DF2": 1.36, "HSE06": 1.3}, "methods_on_the_sign": "they agree", "bonds_cut": {"Mg–O": 1}, "net_bonds_gained_by_the_rest": {"Mg–O": 1}, "its_ligands": "It had 2 of its 2 ligands already.", "atoms_tried": 9, "largest_move_of_the_rest_Å": 1.35}]}, "the_modified_layer": {"about": "All in r²SCAN+rVV10, as means over each group. For the surface's own atoms, two numbers are the values before and after the modification. Bonds are judged by distance. A back bond joins two of the starting surface's atoms, other than H and terminal groups, and counts as broken once it's 25% longer or another atom has gone into it. ICOHP (more negative for a stronger covalent bond, and not a bond energy) and the bond order ICOBI come from our DFT code's own, still provisional projection, and compare only between bonds of the same elements. Bader's charges are left out where their basins are in doubt. Löwdin's depend on the projection, and show only trends. An H on an anion can lie near enough to Mg to count as bonded to it, here and in the removals, which is only a contact.", "added_atoms": [{"atoms": "2 Cl, bonded to 1 Mg", "height_over_those_Å": 0.78, "Bader_charge_e": -0.83, "Löwdin_charge_e": -0.67, "Cl–Mg": {"length_Å": 2.308, "ICOHP_eV": -1.86, "ICOBI": 0.25}}, {"atoms": "2 Cl, bonded to 2 Mg", "height_over_those_Å": 1.28, "Bader_charge_e": -0.83, "Löwdin_charge_e": -0.63, "Cl–Mg": {"length_Å": 2.488, "range_Å": [2.44, 2.54], "ICOHP_eV": -1.24, "ICOBI": 0.15}}, {"atoms": "1 Cl, bonded to 3 Mg, with at least one of those over 0.6 Å above it", "height_over_those_Å": 0.66, "Bader_charge_e": -0.83, "Löwdin_charge_e": -0.58, "Cl–Mg": {"length_Å": 2.611, "range_Å": [2.51, 2.8], "ICOHP_eV": -0.9, "ICOBI": 0.1}}, {"atoms": "1 Cl, held by hydrogen bonds alone", "Bader_charge_e": -0.75, "Löwdin_charge_e": -0.56}, {"atoms": "6 H, bonded to 1 O", "height_over_those_Å": 0.19, "Bader_charge_e": 0.61, "Löwdin_charge_e": 0.38, "H–O": {"length_Å": 0.98, "ICOHP_eV": -9.18, "ICOBI": 0.73}}], "lowest_and_highest_added_atom_over_the_starting_top_Å": [-2.76, 2.21], "mean_distance_to_the_nearest_like_added_atom_Å": {"H": 2.94, "Cl": 3.64}, "the_surface's_atoms": [{"atoms": "4 Mg, bonded to 1 Cl of the added atoms", "rise_Å": 0.0, "Bader_charge_e": [1.75, 1.75], "change_of_Löwdin_charge_e": -0.01, "back_bonds_an_atom": {"before": 6.0, "kept": 5.0, "broken": 1.0}, "kept_back_bonds": {"to": "O", "length_Å": [2.067, 2.07], "ICOHP_eV": [-1.42, -1.38], "ICOBI": [0.136, 0.139]}}, {"atoms": "1 lifted Mg, bonded to 2 Cl of the added atoms", "rise_Å": 3.31, "Bader_charge_e": [1.75, 1.75], "change_of_Löwdin_charge_e": 0.01, "back_bonds_an_atom": {"before": 6.0, "kept": 2.0, "broken": 4.0}, "kept_back_bonds": {"to": "O", "length_Å": [2.015, 1.986], "ICOHP_eV": [-1.52, -1.44], "ICOBI": [0.138, 0.159]}}, {"atoms": "1 lifted Mg, bonded to 3 Cl of the added atoms", "rise_Å": 3.23, "Bader_charge_e": [1.75, 1.75], "change_of_Löwdin_charge_e": 0.0, "back_bonds_an_atom": {"before": 6.0, "kept": 2.0, "broken": 4.0}, "kept_back_bonds": {"to": "O", "length_Å": [2.015, 2.018], "ICOHP_eV": [-1.52, -1.39], "ICOBI": [0.138, 0.151]}}, {"atoms": "4 O, bonded to 1 H of the added atoms", "rise_Å": 0.12, "Bader_charge_e": [-1.58, -1.43], "change_of_Löwdin_charge_e": 0.31, "back_bonds_an_atom": {"before": 4.5, "kept": 3.5, "broken": 1.0}, "kept_back_bonds": {"to": "Mg", "length_Å": [2.076, 2.176], "ICOHP_eV": [-1.41, -1.02], "ICOBI": [0.138, 0.097]}}, {"atoms": "2 lifted O, bonded to 1 H of the added atoms", "rise_Å": 3.1, "Bader_charge_e": [-1.43, -1.3], "change_of_Löwdin_charge_e": 0.29, "back_bonds_an_atom": {"before": 3.0, "kept": 1.0, "broken": 2.0}, "kept_back_bonds": {"to": "Mg", "length_Å": [2.015, 2.001], "ICOHP_eV": [-1.52, -1.48], "ICOBI": [0.138, 0.151]}}], "broken_back_bonds_in_the_cell": 12, "held_by_hydrogen_bonds_alone": {"Cl⁻": 1}}, "levels_eV": {"about": "The edges are the highest filled and lowest empty levels on the mesh, from the vacuum over the top face. The whole slab's are often states of its untreated back, so the upper half's take only levels with a third or more of their weight above about the starting slab's middle, and can jump by 1 eV or more as a level crosses that share. They are a thin slab's, which may be surface states, and aren't the bulk's ionisation energy or electron affinity.", "edges": {"r²SCAN+rVV10": {"before": {"whole_slab": [-3.83, -0.58], "upper_half": [-3.83, -0.58]}, "after": {"whole_slab": [-7.58, -4.47], "upper_half": [-7.58, "none near the gap"]}}, "HSE06": {"before": {"whole_slab": [-4.51, -0.66], "upper_half": [-4.51, -0.66]}, "after": {"whole_slab": [-8.21, -4.65], "upper_half": [-8.21, "none near the gap"]}}}, "rise_of_the_vacuum_level_over_the_held_atoms'_potential": {"r²SCAN+rVV10": 3.92, "RPBE": 3.8, "rev-vdW-DF2": 3.77, "HSE06": 4.02}}, "other_structures": {"others_that_r²SCAN+rVV10_relaxed_to_within_0.01_to_0.2_eV_a_cell": 1, "some_with_other_sites_or_bonds (which needn't be the next lowest)": [{"r²SCAN+rVV10_energy_above_this_one_eV_a_cell": 1.2, "added_atoms": "4 Cl bonded to 1 H; 4 H bonded to 1 Cl; 2 Cl held by hydrogen bonds alone; 2 H bonded to 1 O. Broken bonds of the surface's own: 0."}]}, "structure": {"about": "Relaxed in r²SCAN+rVV10, in Cartesian Å, and without its 36 deepest atoms.", "cell": [[10.276, 0.0, 0.0], [-5.138, 8.899, 0.0], [0.0, 0.0, 28.0]], "added": ["H -3.78 7.55 13.11", "H 3.08 5.26 13.01", "Cl 5.30 0.70 12.99", "Cl -1.11 5.73 12.92", "Cl 0.12 2.04 12.87", "Cl 5.02 5.99 12.68", "Cl 3.41 2.91 10.68", "Cl 0.92 7.32 10.61", "H 2.64 6.21 10.35", "H 5.07 1.81 10.12", "H 3.50 1.52 8.17", "H 0.94 5.98 8.13"], "others": ["H 1.83 6.03 13.53", "H 1.53 0.21 13.08", "O 2.09 5.22 13.08", "O -3.12 8.27 13.00", "Mg 0.64 4.19 12.19", "Mg -1.33 8.07 12.11", "H 6.11 1.25 11.08", "H 4.06 5.95 10.98", "H 8.50 2.83 10.89", "H 5.84 7.26 10.86", "H 5.89 4.51 10.85", "H 3.42 8.88 10.85", "H 0.75 1.53 10.84", "H -1.73 5.77 10.82", "H 3.43 0.80 10.41", "O -1.82 8.74 10.27", "O 0.69 4.37 10.22", "H 0.91 5.31 10.17", "O 5.99 1.46 10.12", "O 3.55 5.94 10.11", "O 8.49 2.93 9.94", "O 5.91 7.38 9.91", "O 5.94 4.44 9.90", "O 3.37 8.90 9.90", "O 0.84 1.50 9.88", "O -1.74 5.96 9.88", "Mg -3.47 8.85 9.01", "Mg 1.63 3.08 8.96", "Mg -0.93 4.40 8.94", "Mg -0.94 7.53 8.92", "Mg 9.40 1.47 8.89", "Mg 6.81 5.92 8.89", "Mg 6.80 2.97 8.87", "Mg 4.23 7.43 8.83", "Mg 4.26 4.42 8.82", "Mg 1.69 8.89 8.81", "O 2.62 1.45 7.73", "O 0.05 5.91 7.72", "O 2.58 4.35 7.67", "O -2.56 7.42 7.66", "O 0.00 2.98 7.66", "O 0.02 8.79 7.66", "O 7.68 1.49 7.65", "O -2.55 4.47 7.64", "O 5.11 5.94 7.63", "O 0.02 0.02 7.63", "O 5.15 3.00 7.63", "O 2.58 7.47 7.61", "Mg 5.95 1.49 6.50", "Mg 3.38 5.93 6.50", "Mg 5.98 7.42 6.46", "Mg 8.54 2.97 6.45", "Mg -1.68 8.85 6.45", "Mg 0.89 4.39 6.45", "Mg 5.98 4.45 6.44", "Mg 0.81 1.47 6.44", "Mg 3.47 2.99 6.43", "Mg 8.56 0.01 6.43", "Mg -1.76 5.92 6.43", "Mg 0.90 7.45 6.42", "O 4.27 1.47 5.25", "O 1.72 0.01 5.25", "O -0.85 4.46 5.25", "O 1.70 5.92 5.25", "O 1.72 2.94 5.25", "O -0.85 7.39 5.24", "O -0.86 1.49 5.23", "O -3.43 5.94 5.23", "O 6.85 2.97 5.22", "O 4.28 7.42 5.22", "O 4.27 4.45 5.22", "O 6.84 0.01 5.21"]}, "run_times": ["r²SCAN+rVV10 relaxation of the starting surface in our DFT code, with other functionals' single points (108 atoms): 1,101 s on 16 vCPUs (Intel Xeon).", "r²SCAN+rVV10 relaxations of a gas in our DFT code, with other functionals' single points, 3 runs (2 to 3 atoms): 291 to 998 s each on 8 vCPUs (AMD EPYC, Intel Xeon).", "relaxations with the treatment undone, on the learned potential PET-MAD-S (1.6): 48 s on 16 vCPUs (Intel Xeon).", "HSE06 single points in our DFT code, from r²SCAN+rVV10's states (108 atoms): 706 s on 32 vCPUs (AMD EPYC 9755).", "basin hopping on the learned potentials PET-MAD-XS and PET-MAD-S (1.6), 3 runs (120 atoms): 1,732 to 3,030 s each on 16 vCPUs (AMD EPYC, Intel Xeon).", "random changes to structures, with no calculation, 2 runs: 10 to 12 s each on 4 vCPUs (Intel Xeon).", "relaxations with a learned potential, and not DFT, 5 runs (120 atoms): 2 to 48 s each on one shared H100.", "r²SCAN+rVV10 relaxations of a coverage's candidates in our DFT code, with other functionals' single points (120 atoms): 2,151 s on 16 vCPUs (Intel Xeon).", "r²SCAN+rVV10 relaxations of the surfaces that products leave behind, in our DFT code, with other functionals' single points (117 atoms): 1,547 s on 16 vCPUs (Intel Xeon).", "HSE06 single points in our DFT code, from r²SCAN+rVV10's states (120 atoms): 58 s on one H100."]}